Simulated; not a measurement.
{"formula": "K2Cu3As4O12", "space_group": "C2/m", "property": "altermagnetism and spin splitting", "method": {"name": "r²SCAN+U (U = 3 eV on Cu)", "program": "dft", "known_error": "Its classing of a given order agreed with a second analysis for all 137 antiferromagnets in our tests, so it is as sure as the calculated order and structure."}, "notes": ["These values belong to the calculated collinear order, which may well not be the real one, and another order would have others.", "The remaining notes are on the crystal's structure and ground state.", "In our tests on ten oxides and oxychlorides of divalent Cu, the gap in r²SCAN with a U missed measured ones by 0.4 eV on average, and was from 1.0 too narrow to 0.4 too wide.", "r²SCAN+U can choose the wrong magnetic order, or give one to a crystal that really has none."], "structure": {"cell": {"a": 10.358, "b": 5.39, "c": 11.274, "beta": 110.84}, "sites": [["K", "4i", 0.3609, 0, 0.5759], ["Cu", "2a", 0, 0, 0], ["Cu", "4i", 0.2349, 0, 0.2415], ["As", "4i", 0.0803, 0, 0.692], ["As", "4i", 0.3268, 0, 0.9561], ["O", "4i", 0.0909, 0, 0.3573], ["O", "4i", 0.1423, 0, 0.8589], ["O", "8j", 0.1218, 0.2457, 0.1164], ["O", "8j", 0.1441, 0.2548, 0.6457]], "relaxed_in": "r²SCAN+U (U = 3 eV on Cu)", "starting_structure": "a measured one from the Crystallography Open Database"}, "values": {"is_altermagnet": false, "largest_spin_moment_within_a_sphere_μB": 0.72}, "ground_state": {"method": "r²SCAN+U", "program": "dft", "energy_above_hull_meV_per_atom": 0, "magnetic_order": "antiferromagnetic"}, "notes_on_the_results": {"notes": ["In the calculated order, spins are opposed in all of the Cu1–Cu2 pairs at 2.94 Å. An element's sites are numbered as they come in the structure. The real crystal's pattern can be another.", "It isn't an altermagnet, since a translation takes one spin's atoms to the other's, which makes the two spins' bands the same at every k-point. None of the orders that were searched is one."]}}